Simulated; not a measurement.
{"fragment": "CH4", "formula": "CH4", "face": "ε-TaN(10-11)", "about": "Part of a network of reactions for the thermal atomic layer deposition of TaN on itself. The slab was cut from the crystal at rev-vdW-DF2's lattice (a = 5.210, c = 2.913 Å), and is 9.2 Å thick, with its lowest 58% of atoms held and N outermost. In rev-vdW-DF2 it had the lowest surface energy of 12 endings with the film's own formula, of 4 low-index faces that aren't polar, each in its smallest cell. In rev-vdW-DF2's tests of this slab with Cl, CO and an adatom, a finer k-mesh than the energies' moved an energy of adsorption by up to 0.02 eV (0.7%), a wider cell (where the site was the same) by 0.006 eV (0.3%), and more held layers by 0.03 eV (1.1%), where the percentages are of those energies' mean size. Vibrations are taken on a rigid slab, so by the reduced mass the stretch of a bond to one of its N, other than H's, can be a quarter or more too low. The film is taken to be this form of the crystal, though it may grow in another, or be amorphous.", "method": "Plane-wave PAW DFT. rev-vdW-DF2 made the structures and vibrations, from starts that learned potentials proposed, and r²SCAN+rVV10, optB88-vdW and RPBE are single points on those structures. optB88-vdW is close kin to rev-vdW-DF2, so their agreement shows little, and RPBE has no dispersion, so it binds large fragments too weakly. A star marks what is adsorbed. Each fragment is alone in its cell on a clean face, where a film that grows is crowded and rough. Energies are electronic, with no zero-point energy unless they say so. The slab is Ta48N48, with its lowest 56 atoms held, in a cell of 1.12 nm² by 25 Å, with a dipole correction. Its k-mesh is 2×2 shifted for structures and 3×3 shifted for energies, which are extrapolated from a Gaussian smearing of 0.2 eV. Each energy had a search for lower electronic states. rev-vdW-DF2's also tested for a magnet, and the other methods have spin only where it found one. Free molecules and solids were relaxed in rev-vdW-DF2 too, in cells and meshes of their own, and each method has one cutoff for them and the slab. Atoms count as bonded within 1.22 times the sum of their covalent radii plus 0.1 Å, and hollows of different stacking aren't told apart. Wavenumbers are with the slab held still, so by the reduced mass the stretch of a bond to one of its atoms is too low, by up to about half where that atom is much the lighter.", "search": "The learned potential PET-MAD relaxed 32 starts, which were made by docking it at random sites. It then tried 16 changes to the lowest. Another learned potential relaxed 96 more starts. DFT relaxed 5 of the proposed structures.", "known_errors": ["Against 9 binding energies of H, O and small molecules on Ru, Rh and Ir, derived from measurements, the mean absolute error was 0.33 eV (29% of the mean size) in rev-vdW-DF2, 0.49 (43%) in r²SCAN+rVV10, 0.33 (29%) in optB88-vdW and 0.29 (25%) in RPBE. In rev-vdW-DF2, all of them were too strong. RPBE's error is mostly that of NH₃ and two alkanes, which it binds too weakly or not at all. In rev-vdW-DF2, 7 differences between them of over 0.2 eV (0.61 on average) were 25% off, and 100% had the right sign. So rev-vdW-DF2 missed our pass mark (0.2 eV and 25%, with differences under 50% off and 85% right in sign). Trends between faces are barely tested. No measured case had a halogen, a precursor or a large ligand, or was on Mo or a compound.", "A random 75 early fragments were searched again, about three times as hard and from another seed. In rev-vdW-DF2 that found a state over 0.1 eV lower (3% of a mean formation energy) in 6 of them, by at most 0.8 eV. The larger ones among them had had about 50 to 65 starts on PET-MAD, where later ones have 112."], "adsorption_energy_eV": {"reaction": "CH4(g) → CH4*", "rev-vdW-DF2": -0.44, "r²SCAN+rVV10": -0.54, "optB88-vdW": -0.46, "RPBE": -0.02, "range": "0.52 eV, 142% of their mean size (0.10 eV without RPBE)", "signs": "too near zero to tell"}, "desorption": {"about": "Whole, by detailed balance with an ideal gas, assuming that every collision sticks with no barrier, on 15 sites a nm². It may react sooner. The adsorbate's atoms vibrate harmonically on a rigid slab, with imaginary modes and those under 50 cm⁻¹ raised to that, which understates the entropy of what is loosely bound.", "°C": [200, 300, 400], "rev-vdW-DF2_zero_point_change_on_adsorbing_eV": 0.03, "free_energy_of_adsorption_at_10_Pa_eV": {"rev-vdW-DF2": [0.55, 0.74, 0.94], "r²SCAN+rVV10": [0.44, 0.64, 0.83], "optB88-vdW": [0.52, 0.72, 0.91]}, "log10_rate_constant_per_s": {"rev-vdW-DF2": [10.2, 10.8, 11.2], "r²SCAN+rVV10": [9.0, 9.9, 10.4], "optB88-vdW": [9.9, 10.6, 11.1], "range": [1.2, 0.9, 0.8]}, "unbound_at_this_structure_or_too_weakly_bound_for_a_rate_in": ["RPBE"]}, "in_rev-vdW-DF2": {"bonded": "C to 1 Ta; H to 1 Ta", "bonds_to_the_slab_Å": {"C1–Ta(s)": [2.68], "H4–Ta(s)": [2.24]}, "own_bonds_Å": {"C1–H2": 1.11, "C1–H3": 1.1, "C1–H4": 1.12, "C1–H5": 1.09}, "bader_charge_e": -0.03, "bader_charges_e": {"C1": -0.1, "H2": 0.01, "H3": 0.05, "H4": -0.04, "H5": 0.06}, "work_function_eV": {"clean": 4.28, "with_it": 3.88}, "d_band_centre_of_the_bonded_atoms_when_clean_eV": 0.78, "largest_move_of_a_slab_atom_Å": 0.04, "wavenumbers_cm-1": "63 85 155 184 217 420 1183 1297 1351 1460 1531 2654 2899 3019 3085", "structure_Å": "C1 0.00 0.00 2.07; H2 0.05 1.01 1.63; H3 0.60 0.03 2.98; H4 0.45 -0.83 1.46; H5 -1.05 -0.26 2.26; Ta(s) 0.67 0.17 -0.53"}, "run_times": ["a search for a fragment's poses with the learned potential PET-MAD (101 atoms): 201 s on 16 vCPUs (AMD EPYC).", "relaxations with a learned potential, and not DFT (101 atoms): 25 s on one shared H100.", "rev-vdW-DF2 relaxation of a slab, 6 runs (96 to 101 atoms): 72 to 784 s each on 16 vCPUs (AMD EPYC, Intel Xeon).", "rev-vdW-DF2 single point on a slab, with a search for lower electronic states, 3 runs (96 to 101 atoms): 51 to 1,028 s each on 16 vCPUs (AMD EPYC, Intel Xeon).", "r²SCAN+rVV10 single point on a slab, with a search for lower electronic states, 2 runs (96 to 101 atoms): 514 to 567 s each on 16 vCPUs (Intel Xeon).", "optB88-vdW single point on a slab, with a search for lower electronic states, 2 runs (96 to 101 atoms): 78 to 228 s each on 16 vCPUs (AMD EPYC, Intel Xeon).", "RPBE single point on a slab, with a search for lower electronic states, 2 runs (96 to 101 atoms): 112 to 153 s each on 16 vCPUs (AMD EPYC, Intel Xeon).", "rev-vdW-DF2 force constants of an adsorbate by finite differences in the DFT code (101 atoms): 3,054 s on 16 vCPUs (Intel Xeon)."]}